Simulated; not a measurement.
{"material": "amorphous HfSiO₄", "defect": "interstitial H", "method": "These results are calculated by density functional theory, in the hybrid HSE06 unless a key names another functional. The film is modelled by 6 periodic cells, with no surface, which were chosen from 8 for a low energy, a wide gap and few dangling bonds. First the learned potential PET-MAD-S 1.6 quenched them from the melt at about 70 K/ps, with springs to keep hot anions from pairing. r²SCAN then aged each by keeping whichever of over 100 local disturbances lowered it, and r²SCAN+rVV10 relaxed it to zero stress. Plain r²SCAN then relaxed its atoms once more. Each site is a random hollow of a cell. The film only relaxes about the defect, and isn't melted or annealed with it, so an impurity that was there during growth may be bonded otherwise. The search can move the defect by a bond or more, and to another place at each charge. Our plane-wave PAW DFT code relaxed each charge at fixed volume and spin, first in r²SCAN (500 eV) from distorted starts and from the neighbouring charges' structures, and then in HSE06 (450 eV) from the best of those, at Γ. Spin–orbit coupling and zero-point motion are left out. Charged cells have Kumagai and Oba's correction, and vertical levels that of Gake et al., both in our own code, with the film's dielectric constants from perturbation theory in r²SCAN, at Γ in one to three of its cells.", "known_error": "In our tests, mostly on vacancies, H and main-group guests in oxides and nitrides, a site's thermodynamic level in HSE06 moved by 0.05 eV in VASP at the same structures (root mean square), by 0.2 in a cell four times as large, and by 0.2 with 60% more starts, which moved a mean of six sites by 0.1. Most hardly moved, and a few by 1 eV or more. Those starts moved HSE06's vertical levels by 0.4 eV, and formation energies in both HSE06 and r²SCAN by 0.2, apart from two sites in Si₃N₄. Where we compared them, HSE06's gaps of such cells lay from about 1.5 eV under measured ones (SiO₂ and AlN) to about 1 over (Nb₂O₅), so whether a level near an edge is in a real film's gap isn't settled.", "check_against_measurements": "In HSE06, eleven vertical levels in amorphous oxides were 0.9 eV from measured absorption, photoemission and detrapping energies (root mean square), which misses our bar of 0.6, though an absorption also has the attraction that these leave out. The error in a change was 1.2 eV, against 2.1 for predicting none. HSE06's thermodynamic levels in two silicate glasses failed against redox potentials in melts: under 80% of pairs were in order, and changes were worse than predicting none. A melt compensates each charge and these cells don't, and the errors follow the defect's charge, by about 1 eV for each unit.", "definitions": "A level is the Fermi level at which two relaxed charges are equal in energy, whatever barrier lies between them. A vertical level keeps the atoms of its first charge, and has no attraction between electron and hole. Each method's edges are its own highest filled and lowest empty levels of the same cell with nothing added. They can be tail states, and they and the film's own traps can lie on the miscoordinated atoms that a fast quench leaves. U is the level at which a charge gains an electron less that at which it loses one. It is given only at sites where every carrier is on or beside the defect, so its mean needn't be the difference of the mean levels. A carrier counts as spread if under about half of it lies in a sphere of 15 atoms' volume. So small a cell can't hold a shallow, hydrogen-like state. A state with no unpaired electron is spin-restricted. Each method has its own state of each charge, which is the lowest that it found, except that one with a spread carrier has to be 0.7 eV lower to count, and one with a carrier trapped elsewhere 0.5 eV. Charges that weren't tried can be lower, as the film itself can trap further carriers. A bond is any contact within 0.45 Å of the covalent radii's sum that no third atom bridges at over 80°. Formation energies have the Fermi level at the method's own valence edge, and exchange atoms with H₂ molecules. They leave out what the glass itself gained, where undoing the defect shows a gain. An atom's spin or share is that in its Voronoi cell.", "charges_tried": ["+1", "0", "−1"], "site": "11 of 12", "place_angstrom": [11.33, 6.16, 2.44], "the_host_cells_atoms_by_number_of_bonds_in_r2scan": {"Hf": {"5": 5, "6": 9, "7": 4}, "O": {"2": 40, "3": 29, "4": 3}, "Si": {"4": 18}}, "structure_before_relaxing_made_from_the_r2scan_host": {"lattice_angstrom": [[11.917, 0.089, -0.048], [0.1, 10.959, -0.023], [-0.044, -0.022, 11.707]], "positions_angstrom": {"Hf1": [8.77, 1.28, 11.3], "Hf2": [3.52, 7.93, 1.06], "Hf3": [5.63, 10.28, 0.23], "Hf4": [7.26, 10.35, 9.0], "Hf5": [11.68, 1.98, 4.82], "Hf6": [3.83, 9.63, 4.35], "Hf7": [6.43, 8.06, 6.2], "Hf8": [4.87, 8.41, 9.19], "Hf9": [7.52, 6.52, 8.94], "Hf10": [10.15, 3.34, 2.2], "Hf11": [7.11, 8.44, 2.9], "Hf12": [7.24, 3.29, 9.19], "Hf13": [11.33, 5.19, 5.19], "Hf14": [0.29, 3.2, 10.49], "Hf15": [1.76, 10.79, 9.39], "Hf16": [8.92, 8.49, 11.28], "Hf17": [0.06, 0.48, 0.44], "Hf18": [10.35, 4.05, 7.98], "O19": [3.36, 3.97, 8.41], "O20": [3.06, 6.53, 9.05], "O21": [10.43, 0.71, 10.25], "O22": [10.52, 1.32, 3.08], "O23": [12.01, 10.23, 8.63], "O24": [5.75, 6.94, 8.07], "O25": [9.33, 9.65, 9.22], "O26": [10.73, 4.71, 10.14], "O27": [1.11, 6.04, 4.98], "O28": [8.04, 8.33, 4.79], "O29": [8.25, 10.84, 2.82], "O30": [1.53, 7.56, 7.08], "O31": [10.36, 8.79, 5.96], "O32": [9.82, 6.41, 4.9], "O33": [5.85, 2.89, 10.71], "O34": [8.52, 4.91, 8.46], "O35": [10.9, 3.3, 6.06], "O36": [6.68, 6.6, 2.67], "O37": [0.69, 7.6, 9.62], "O38": [2.1, 0.93, 7.92], "O39": [6.04, 6.36, 5.38], "O40": [10.88, 8.17, 11.49], "O41": [10.05, 0.55, 7.5], "O42": [5.52, 9.01, 1.8], "O43": [1.62, 1.9, 5.44], "O44": [7.21, 8.32, 9.88], "O45": [6.12, 0.85, 1.35], "O46": [4.07, 4.96, 10.86], "O47": [11.17, 2.48, 0.46], "O48": [8.79, 6.39, 10.75], "O49": [5.72, 9.12, 4.58], "O50": [7.51, 0.25, 7.24], "O51": [1.34, 0.48, 1.91], "O52": [11.59, 3.72, 3.56], "O53": [8.39, 8.41, 1.4], "O54": [8.7, 1.75, 5.4], "O55": [8.72, 2.66, 7.79], "O56": [5.89, 9.38, 7.68], "O57": [8.45, 2.06, 1.49], "O58": [3.17, 10.62, 5.87], "O59": [5.26, 4.59, 3.55], "O60": [1.71, 7.49, 0.34], "O61": [3.64, 10.64, 0.53], "O62": [10.53, 9.63, 3.43], "O63": [11.61, 11.06, 5.31], "O64": [3.98, 2.03, 6.62], "O65": [7.8, 10.4, 11.31], "O66": [11.17, 5.58, 7.12], "O67": [5.84, 3.29, 7.88], "O68": [8.3, 7.44, 7.07], "O69": [1.64, 4.57, 10.28], "O70": [4.63, 8.21, 11.17], "O71": [11.74, 2.81, 8.69], "O72": [3.7, 0.37, 3.22], "O73": [0.91, 9.76, 11.18], "O74": [3.19, 7.84, 5.03], "O75": [5.96, 4.7, 0.99], "O76": [5.39, 10.35, 9.91], "O77": [4.39, 4.5, 6.05], "O78": [10.21, 10.81, 1.0], "O79": [7.63, 1.3, 9.68], "O80": [8.87, 3.71, 3.67], "O81": [2.84, 9.01, 8.9], "O82": [6.82, 2.05, 3.62], "O83": [2.78, 9.19, 2.49], "O84": [6.51, 5.19, 10.09], "O85": [8.66, 3.46, 10.85], "O86": [9.91, 4.9, 1.0], "O87": [6.94, 3.88, 5.46], "O88": [0.75, 8.63, 4.77], "O89": [1.23, 1.33, 10.74], "O90": [4.13, 6.35, 1.94], "Si91": [8.7, 1.27, 6.96], "Si92": [7.29, 1.24, 2.34], "Si93": [7.84, 2.89, 4.58], "Si94": [0.51, 8.15, 11.15], "Si95": [2.66, 1.13, 6.41], "Si96": [5.55, 4.38, 11.16], "Si97": [5.65, 4.84, 5.11], "Si98": [10.5, 10.73, 8.84], "Si99": [9.23, 7.66, 5.71], "Si100": [9.9, 10.86, 2.62], "Si101": [9.46, 4.92, 11.15], "Si102": [11.31, 9.56, 4.89], "Si103": [1.93, 7.63, 8.61], "Si104": [4.38, 3.44, 7.26], "Si105": [5.5, 5.56, 2.29], "Si106": [2.92, 10.8, 1.99], "Si107": [3.04, 4.97, 9.63], "Si108": [1.69, 7.47, 5.45], "H109": [11.33, 6.16, 2.44]}}, "gap_in_hse06_ev": 5.92, "gap_in_r2scan_ev": 4.71, "levels": [{"charges": "+1/0", "above_valence_edge_in_hse06_ev": 5.06, "below_conduction_edge_in_hse06_ev": 0.86, "above_valence_edge_in_r2scan_ev": 4.13, "notes_on_hse06": ["Here a carrier lies mainly on the film's atoms beyond the defect's first neighbours at charge 0, in a trap that the film has anyway or that the defect made."]}, {"charges": "0/−1", "above_valence_edge_in_hse06_ev": 2.96, "below_conduction_edge_in_hse06_ev": 2.96, "above_valence_edge_in_r2scan_ev": 2.12, "notes_on_hse06": ["Here a carrier lies mainly on the film's atoms beyond the defect's first neighbours at charge 0, in a trap that the film has anyway or that the defect made."]}, {"charges": "+1/−1", "above_valence_edge_in_hse06_ev": 4.01, "below_conduction_edge_in_hse06_ev": 1.91, "above_valence_edge_in_r2scan_ev": 3.12}], "vertical_levels": [{"from_charge": "−1", "to_charge": "0", "above_valence_edge_in_hse06_ev": -0.01, "below_conduction_edge_in_hse06_ev": 5.93, "notes_on_hse06": ["Here it lies within the valence band."]}], "states_in_hse06": [{"charge": "+1", "unpaired_electrons": 0, "carriers": "on or beside the defect", "lowest_of_the_charges_tried_at_fermi_levels": "below 4.01 eV", "formation_energy_in_hse06_ev": -3.52, "formation_energy_in_r2scan_ev": -2.63, "correction_included_in_hse06_ev": 0.16, "bonds_of_the_added_H": "O at 0.96 Å", "unpaired_electrons_tried_in_either_method": [0], "starts": {"HSE06": 1, "r²SCAN": 22}, "largest_force_ev_per_angstrom": 0.051, "relaxed_positions_of_atoms_that_moved_over_0.15_angstrom": {"Hf9": [7.4, 6.54, 9.09], "Hf11": [7.18, 8.27, 2.98], "Hf13": [11.3, 5.28, 4.61], "Hf14": [0.12, 3.14, 10.25], "Hf18": [10.15, 4.21, 7.72], "O26": [10.64, 4.79, 9.91], "O28": [8.17, 7.83, 4.9], "O32": [10.49, 6.4, 3.32], "O34": [8.38, 4.97, 8.42], "O35": [10.97, 3.63, 5.92], "O38": [2.0, 0.87, 7.83], "O46": [3.95, 4.78, 10.89], "O49": [5.87, 9.05, 4.62], "O52": [11.68, 3.64, 3.4], "O54": [8.82, 1.85, 5.4], "O61": [3.71, 10.51, 0.59], "O66": [10.07, 6.06, 6.2], "O68": [8.25, 7.58, 7.34], "O69": [1.53, 4.44, 10.17], "O71": [11.53, 2.98, 8.4], "O75": [5.85, 4.58, 1.03], "O86": [10.02, 4.9, 0.87], "O89": [1.16, 1.34, 10.58], "Si99": [9.29, 7.5, 6.06], "H109": [10.13, 6.72, 2.49]}}, {"charge": "0", "unpaired_electrons": 1, "carriers": "some trapped elsewhere in the film", "formation_energy_in_hse06_ev": 1.54, "formation_energy_in_r2scan_ev": 1.51, "bonds_of_the_added_H": "O at 0.96 Å", "atoms_with_most_spin": [{"atom": "Hf15", "spin": 0.39, "from_the_added_atom_angstrom": 7.4, "bonds": "O at 1.91, O at 2.00, O at 2.08, O at 2.20, O at 2.27 Å"}, {"atom": "Hf8", "spin": 0.24, "from_the_added_atom_angstrom": 7.6, "bonds": "O at 1.99, O at 2.06, O at 2.07, O at 2.08, O at 2.15, O at 2.84 Å"}, {"atom": "O81", "spin": 0.11, "from_the_added_atom_angstrom": 7.5, "bonds": "Si at 1.64, Hf at 2.06, Hf at 2.20 Å"}], "other_minima": [{"uncorrected_energy_over_this_in_hse06_ev": 0.82, "unpaired_electrons": 1, "carriers": "on or beside the defect"}, {"uncorrected_energy_over_this_in_hse06_ev": 0.93, "unpaired_electrons": 1, "carriers": "on or beside the defect"}], "unpaired_electrons_tried_in_either_method": [1], "starts": {"HSE06": 3, "r²SCAN": 27}, "largest_force_ev_per_angstrom": 0.039, "relaxed_positions_of_atoms_that_moved_over_0.15_angstrom": {"Hf3": [5.78, 10.28, 0.28], "Hf5": [11.53, 2.06, 4.85], "Hf8": [4.65, 8.88, 9.15], "Hf9": [7.26, 6.63, 9.16], "Hf10": [10.16, 3.34, 2.05], "Hf11": [7.15, 8.26, 2.99], "Hf13": [11.15, 5.31, 4.55], "Hf14": [0.02, 3.02, 10.18], "Hf15": [1.83, 10.73, 9.26], "Hf18": [10.08, 4.33, 7.73], "O19": [3.35, 3.69, 8.46], "O20": [2.79, 6.19, 9.0], "O21": [10.56, 0.82, 10.14], "O23": [12.01, 10.1, 8.52], "O24": [5.58, 7.19, 8.2], "O26": [10.61, 4.8, 9.87], "O27": [0.96, 6.03, 4.87], "O28": [8.08, 7.89, 4.94], "O30": [1.24, 7.22, 7.09], "O32": [10.33, 6.47, 3.29], "O34": [8.27, 5.06, 8.45], "O35": [10.88, 3.72, 5.9], "O36": [6.68, 6.45, 2.69], "O37": [0.57, 7.44, 9.66], "O38": [1.87, 1.0, 7.83], "O39": [5.93, 6.32, 5.55], "O42": [5.69, 8.92, 1.78], "O43": [1.49, 1.87, 5.34], "O44": [7.32, 8.45, 10.02], "O46": [3.89, 4.72, 10.9], "O47": [11.05, 2.39, 0.33], "O52": [11.63, 3.67, 3.38], "O53": [8.48, 8.32, 1.52], "O54": [8.87, 1.9, 5.4], "O55": [8.73, 2.82, 7.74], "O56": [5.92, 9.55, 7.67], "O58": [3.01, 10.56, 5.88], "O59": [5.13, 4.62, 3.63], "O61": [3.76, 10.49, 0.66], "O63": [11.46, 11.11, 5.31], "O64": [3.89, 1.91, 6.54], "O65": [7.93, 10.49, 11.45], "O66": [9.98, 6.12, 6.21], "O67": [5.82, 3.05, 7.88], "O68": [8.17, 7.66, 7.38], "O69": [1.48, 4.24, 10.23], "O70": [4.61, 8.33, 11.07], "O71": [11.47, 3.05, 8.31], "O74": [3.07, 7.8, 5.17], "O75": [5.79, 4.57, 1.06], "O76": [5.58, 10.54, 9.99], "O77": [4.41, 4.37, 6.13], "O80": [8.98, 3.81, 3.63], "O81": [2.64, 8.75, 8.72], "O84": [6.33, 5.16, 10.18], "O86": [10.06, 4.9, 0.84], "O88": [0.67, 8.65, 4.9], "O89": [1.2, 1.31, 10.58], "Si95": [2.51, 1.1, 6.35], "Si96": [5.4, 4.27, 11.23], "Si99": [9.21, 7.57, 6.1], "Si103": [1.77, 7.36, 8.58], "Si104": [4.36, 3.24, 7.28], "Si107": [2.89, 4.7, 9.63], "Si108": [1.55, 7.41, 5.49], "H109": [9.96, 6.89, 2.51]}}, {"charge": "−1", "unpaired_electrons": 0, "lowest_of_the_charges_tried_at_fermi_levels": "above 4.01 eV", "formation_energy_in_hse06_ev": 4.5, "formation_energy_in_r2scan_ev": 3.62, "correction_included_in_hse06_ev": 0.11, "bonds_of_the_added_H": "Hf at 2.02, Hf at 2.25 Å", "unpaired_electrons_tried_in_either_method": [0], "starts": {"HSE06": 1, "r²SCAN": 15}, "largest_force_ev_per_angstrom": 0.029, "relaxed_positions_of_atoms_that_moved_over_0.15_angstrom": {"Hf1": [8.92, 1.31, 11.25], "Hf2": [3.28, 7.94, 1.15], "Hf3": [5.47, 10.07, 0.41], "Hf6": [3.89, 9.58, 4.17], "Hf11": [6.95, 8.47, 2.91], "Hf16": [8.72, 8.45, 11.6], "Hf17": [0.03, 0.4, 0.32], "O21": [10.49, 0.65, 10.11], "O23": [12.03, 10.23, 8.43], "O25": [9.32, 9.69, 8.83], "O36": [6.53, 6.64, 2.65], "O38": [2.22, 0.83, 7.85], "O40": [10.75, 8.21, 11.42], "O41": [10.09, 0.7, 7.37], "O42": [4.97, 8.99, 2.25], "O45": [6.17, 0.67, 1.34], "O47": [11.05, 2.38, 0.35], "O51": [1.21, 0.59, 1.84], "O53": [7.02, 8.85, 0.9], "O58": [3.3, 10.63, 5.72], "O59": [5.13, 4.65, 3.57], "O60": [1.51, 7.46, 0.36], "O61": [3.44, 10.45, 0.56], "O65": [8.28, 10.41, 11.12], "O70": [4.5, 8.17, 11.29], "O72": [3.57, 0.38, 3.14], "O76": [5.52, 10.28, 10.11], "O83": [2.42, 9.23, 2.55], "O90": [3.96, 6.31, 1.91], "Si98": [10.51, 10.74, 8.64], "Si105": [5.35, 5.59, 2.28], "Si106": [2.71, 10.77, 1.99], "H109": [8.91, 8.09, 1.87]}}]}